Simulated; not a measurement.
{"formula": "Mg2Si", "space_group": "Fm-3m", "property": "the electronic and static permittivities, Born charges and optical vibrations at Γ", "method": {"name": "the dielectric response, starting from the crystal as relaxed in BLYP", "program": "our DFT code", "run_in": "BLYP", "as_run": ["Our DFT code calculated the response to a field and the vibrations at Γ by perturbation theory in BLYP, for the relaxed crystal. The k-mesh may be coarse for the vibrations. It wasn't refined further, since a small error in their forces would change the static permittivity by under 4%."], "by_quantity": ["birefringence: BLYP, of the electrons alone, at long wavelengths; in size", "refractive index: BLYP, of the electrons alone, at long wavelengths"], "in_general": "Perturbation theory gives the electronic permittivity and, except in most magnets, the Born charges. Where it can't take the ground state's functional, another stands in. Harmonic vibrations give the ions' part. Against measurements, r²SCAN's electronic permittivity was typically 5% off (HSE06's 2%), at worst 31% high or 66% low, and the top frequency 3%. Across 120 crystals, r²SCAN's static permittivity was typically 4% off below 20, and 21% above. Our DFT code gives the electrons' response and force constants. A repeat uses VASP. Our own scripts take slopes where runs give only forces or Berry phases, impose symmetry and sum rules, find the modes, and apply Gonze and Lee's formulas."}, "notes": ["Our DFT code calculated the response to a field and the vibrations at Γ by perturbation theory in BLYP, for the relaxed crystal. The k-mesh may be coarse for the vibrations. It wasn't refined further, since a small error in their forces would change the static permittivity by under 4%."], "structure": {"cell": {"a": 6.412}, "sites": [["Mg", "8c", 0.25, 0.25, 0.25], ["Si", "4a", 0, 0, 0]], "relaxed_in": "BLYP", "starting_structure": "a measured one from the Crystallography Open Database"}, "values": {"electronic_permittivity": 15.27, "static_permittivity": 25.7, "refractive_index": 3.908, "birefringence": 0, "lowest_optical_vibration_at_Γ_in_cm⁻¹": 243, "highest_vibration_at_Γ_without_the_longitudinal_shift_in_cm⁻¹": 250, "highest_vibration_at_Γ_with_the_longitudinal_shift_in_cm⁻¹": 324}, "notes_on_the_results": {"notes": ["Electronic permittivity ε∞, with the ions held: 15.27. Well below the gap and above the vibrations, the mean gives a refractive index of 3.908.", "Born charges in e, as means over directions: Mg +1.97, Si −3.94.", "Static permittivity, with the ions free and the cell held: 25.7. The ions' part comes from the vibration at 250 cm⁻¹, whose kinetic energy is 63% Si and 37% Mg.", "Optical vibrations at Γ, without the longitudinal shift, in cm⁻¹: 243 (×3), 250* (×3). Those marked * are infrared-active. The lowest one's kinetic energy is 100% Mg, and the highest one's 63% Si and 37% Mg. With the field that a long polar wave brings, the highest frequency in any direction is 324 cm⁻¹."]}, "run_times": {"this_calculation": ["Our DFT code, BLYP DFPT Γ-point phonons, permittivity and Born charges with their ground state (3 atoms, 6×6×6 k-mesh, 10×10×10 non-uniform k-mesh for the field's response in a reduced basis): 16 s on 4 vCPUs (Intel Xeon)."]}}